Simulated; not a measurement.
{"formula": "ZrP2S7", "space_group": "Fddd", "property": "electronic permittivity and Born charges", "method": {"name": "HSE06 perturbation theory, with the ions held, on the structure from r²SCAN+rVV10", "program": "dft", "known_error": "In our tests of HSE06 on 19 crystals without moments, the electronic permittivity was typically 2% from the measured one, and at worst 35% too low."}, "notes": ["Those differ slightly, which adds to the error of any difference between the runs, and can by itself fail a check.", "The indices and the reflectance, at normal incidence, hold well below the gap and above the vibrations, and the polarisability is by Clausius and Mossotti's relation. A single permittivity is a mean over directions, and the single index and the reflectance follow from the mean electronic permittivity. The principal indices are listed lowest first, and the birefringence is their spread.", "Tensors have x along a and y in the plane of a and b, and a Born tensor is that of the atom at its site's listed position, with a row for each direction of the field. An element's sites are numbered in the structure's order.", "The structure's stability wasn't tested in HSE06.", "The remaining notes are on the crystal's structure and ground state.", "The gap in r²SCAN+rVV10 is typically 20 to 30% too narrow, by our tests."], "caution": "Some of these results are doubtful; see the notes after them.", "values": {"electronic_permittivity": 5.09, "refractive_index": 2.26, "principal_refractive_indices": [2.078, 2.269, 2.411], "birefringence": 0.333, "reflectance_below_the_gap": 0.149, "electronic_polarisability_Å3_per_formula_unit": 33.0, "electronic_permittivity_tensor": [[4.32, 0, 0], [0, 5.15, 0], [0, 0, 5.81]], "born_charges_e": [{"site": "Zr", "mean": 3.55, "tensor": [[2.96, 0.93, 0], [0.71, 4.22, 0], [0, 0, 3.46]]}, {"site": "P", "mean": 2.5, "tensor": [[1.41, -0.36, -0.97], [-0.69, 2.6, 0.61], [-0.22, -1.27, 3.5]]}, {"site": "S1", "mean": -1.29, "tensor": [[-0.19, 0, 0.51], [0, -1.07, 0], [0.02, 0, -2.61]]}, {"site": "S2", "mean": -1.25, "tensor": [[-0.81, -0.35, 0.3], [-0.39, -1.72, -0.47], [0.25, -0.74, -1.22]]}, {"site": "S3", "mean": -1.21, "tensor": [[-0.96, -0.44, -0.46], [-0.42, -1.58, -0.24], [-0.26, 0.09, -1.09]]}, {"site": "S4", "mean": -1.17, "tensor": [[-1.02, 0.17, -0.68], [0.21, -0.88, 0.41], [-0.43, 0.12, -1.62]]}]}, "structure": {"origin_choice": 2, "cell": {"a": 8.622, "b": 14.912, "c": 29.794}, "sites": [["Zr", "16g", 0.125, 0.125, 0.0152], ["P", "32h", 0.1294, 0.317, 0.182], ["S", "16f", 0.125, 0.4011, 0.125], ["S", "32h", 0.0318, 0.2836, 0.4242], ["S", "32h", 0.0751, 0.0039, 0.9474], ["S", "32h", 0.0889, 0.3441, 0.732]], "relaxed_in": "r²SCAN+rVV10", "starting_structure": "a calculated one from the Materials Project"}, "ground_state": {"method": "r²SCAN+rVV10", "program": "dft", "energy_above_hull_meV_per_atom": 0, "magnetic_order": "none"}, "notes_on_the_results": {"notes": ["The field's k-mesh was a little too coarse. So HSE06's response is corrected by two thirds of the change that r²SCAN shows from that mesh to a converged one, since HSE06's electronic permittivity changed by about that share in our tests. Uncorrected, the mean electronic permittivity is 5.03."]}, "run_times": {"this_property": ["HSE06 single point (40 atoms, 9 k-points): 55 s on 16 vCPUs (AMD EPYC).", "HSE06 DFPT permittivity and Born charges with their ground state (40 atoms, 9 k-points): 40 min on 32 vCPUs (AMD EPYC).", "r²SCAN DFPT permittivity and Born charges with their ground state (40 atoms, 9 k-points): 4.2 min on 16 vCPUs (AMD EPYC).", "r²SCAN DFPT permittivity and Born charges with their ground state (40 atoms, 15 k-points, further k-points of its own for the field's response): 65 s on 16 vCPUs (AMD EPYC).", "Together these used 23 vCPU-hours."]}}